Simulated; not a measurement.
{"formula": "C9H9N", "space_group": "P2_1/c", "property": "Bader charges", "method": {"name": "r²SCAN+rVV10, with Bader's analysis of an all-electron density by linearised augmented plane waves (LAPW), on the structure that was relaxed by PAW", "program": "dft", "known_error": "We give no figure for the error by LAPW, which is used since the crystal has a C–C bond under 1.3 Å. How the electrons of a short C–C bond, triple or double, are divided between its two carbons is sensitive to the method and the basis, so those carbons' own charges are less sure than an element's mean."}, "notes": ["Sites are numbered by element in the order of the structure's list, and are given only where an element's atoms differ by 0.05 e or more.", "A Bader charge is not an oxidation state: in a salt it's usually smaller, and in an alloy it also counts how the atoms share the space.", "Our own script averages the atoms' charges, and gives any maximum of the density on a bond between two like atoms of a non-metal or metalloid to those atoms.", "The remaining notes are on the crystal's structure and ground state.", "In a crystal of molecules, the gap in r²SCAN+rVV10 was typically 35 to 45% narrower than by G₀W₀ in our tests."], "values": {"mean_charges_e": {"C": 0.09, "H": 0.05, "N": -1.27}, "charges_of_unlike_sites_e": {"C1": 0.07, "C2": -0.01, "C3": -0.01, "C4": -0.36, "C5": 0.54, "C6": 0.57, "C7": -0.03, "C8": 0.02, "C9": 0.02, "H1": 0.04, "H2": 0.03, "H3": 0.01, "H4": 0.03, "H5": 0.03, "H6": 0.02, "H7": 0.25, "H8": 0.03, "H9": 0.02}, "mean_basin_volumes_Å3": {"C": 11.4, "H": 6.4, "N": 14.4}}, "structure": {"cell": {"a": 8.631, "b": 12.68, "c": 7.121, "beta": 115.08}, "sites": [["C", "4e", 0.0114, 0.1447, 0.2035], ["C", "4e", 0.0612, 0.5501, 0.2708], ["C", "4e", 0.0802, 0.7377, 0.3156], ["C", "4e", 0.1727, 0.1451, 0.1951], ["C", "4e", 0.2209, 0.5521, 0.2673], ["C", "4e", 0.2395, 0.7336, 0.31], ["C", "4e", 0.3101, 0.144, 0.1881], ["C", "4e", 0.3044, 0.0458, 0.7374], ["C", "4e", 0.3397, 0.6678, 0.8274], ["H", "4e", -0.0059, 0.0236, 0.7571], ["H", "4e", 0.0289, 0.6878, 0.8378], ["H", "4e", 0.2331, 0.1167, 0.737], ["H", "4e", 0.357, 0.6243, 0.9673], ["H", "4e", 0.3157, 0.0423, 0.5902], ["H", "4e", 0.2725, 0.6157, 0.695], ["H", "4e", 0.4342, 0.143, 0.1855], ["H", "4e", 0.4339, 0.0536, 0.8598], ["H", "4e", 0.4648, 0.6863, 0.8336], ["N", "4e", 0.3086, 0.6424, 0.2885]], "relaxed_in": "r²SCAN+rVV10", "starting_structure": "a measured one from the Crystallography Open Database"}, "ground_state": {"method": "r²SCAN+rVV10", "program": "dft", "energy_above_hull_meV_per_atom": 242, "magnetic_order": "none"}, "notes_on_the_results": {"notes": ["The remaining notes are on the crystal's structure and ground state.", "Its volume ends 6% smaller than in the measured structure from which it began. The calculation leaves out thermal and zero-point expansion."]}, "run_times": {"this_property": ["r²SCAN+rVV10 all-electron LAPW single point with Bader charges (76 atoms, 60 k-points): 4.7 min on 16 vCPUs (Intel Xeon)."]}}